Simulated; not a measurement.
{"formula": "Ge(TeO3)2", "space_group": "P2_1/c", "property": "point defect", "of": {"defect": "N on O's site", "site": ["O", "4e", 0.2882, 0.1477, 0.9887]}, "method": {"name": "HSE06 supercell at one k-point, with the atoms held where r²SCAN left them after a search in PBEsol, and corrected for its size", "program": "VASP 6.6.1, with our DFT code for the band gap and the permittivities, and pydefect 0.10.1 for the correction", "known_error": "Only two deep acceptors' levels were checked, which were 0.06 and 0.13 eV deeper than measured."}, "notes": ["The remaining notes are on the crystal's structure and ground state.", "The gap in r²SCAN is typically 20 to 30% too narrow, by our tests."], "caution": "Some of these results are doubtful; see the notes after them.", "values": {"host_band_gap_eV": 5.38, "stable_charges": null, "transition_levels": [{"charges": "+3/+2", "above_valence_band_eV": 1.31, "below_conduction_band_eV": 4.07}, {"charges": "+2/0", "above_valence_band_eV": null, "below_conduction_band_eV": null}, {"charges": "0/-1", "above_valence_band_eV": 2.07, "below_conduction_band_eV": 3.3}]}, "structure": {"cell": {"a": 5.249, "b": 7.129, "c": 8.955, "beta": 124.51}, "sites": [["Ge", "2a", 0, 0, 0], ["Te", "4e", 0.3, 0.1565, 0.7804], ["O", "4e", 0.1867, 0.0877, 0.2383], ["O", "4e", 0.2742, 0.7076, 0.588], ["O", "4e", 0.2882, 0.1477, 0.9887]], "relaxed_in": "r²SCAN", "starting_structure": "a measured one from the Crystallography Open Database"}, "ground_state": {"method": "r²SCAN", "program": "our DFT code", "energy_above_hull_meV_per_atom": 0, "magnetic_order": "none"}, "notes_on_the_results": {"notes": ["Charges from +3 to −1 were calculated, in a supercell of 72 atoms whose images lie 10.5 Å apart. There, at one mean-value k-point, away from Γ, VASP relaxed 22 defect structures with PBEsol, and then, with r²SCAN, the best at each charge that the defect held. A relaxation stops, often at its first step in the second functional, once it is predicted to gain under 4 meV more in the first or 8 meV in the second, and that gain is counted. One that runs out of steps may have up to 50 meV left. The size correction (after Kumagai and Oba) uses a static permittivity of 7.6 to 9.2 by axis. Of three sites it is on the one that is lowest at a charge of −1, by 0.28 and 0.43 eV in PBEsol. Its other charges were started only there, and on another site its levels may differ.", "VASP then ran HSE06 on five of the defect's structures and on the perfect cell, with the atoms held. Those are the states that were stable in r²SCAN or might become so, and the hybrid hasn't tested any other charge. The valence-band top is the perfect cell's highest level, moved by r²SCAN's step from its k-point to the true top, and the gap of 5.4 eV is HSE06's by our DFT code. These values leave out spin–orbit coupling, which narrows the ground state's gap by 0.09 eV.", "The study in r²SCAN has these doubts. The closed shell at a charge of +1 came out unstable beside a stable open one, from whose structure it wasn't started. So a lower form or spin of it may have been missed, and its energy and levels aren't settled. The hybrid ran only on its structures, so a level beside a charge of +1 isn't settled here either.", "As the Fermi level rises through the gap, the defect's charge seems to go from +3 to +2, then 0, then −1. (+3/+2) lies 1.31 eV above the valence-band top and 4.07 eV below the conduction-band bottom. (+2/0) isn't settled, and came out 1.37 eV above the valence-band top and 4.01 eV below the conduction-band bottom. It takes more than one electron at once (negative U), and there the charge +1 lies 0.30 eV higher. (0/−1) lies 2.07 eV above the valence-band top and 3.30 eV below the conduction-band bottom.", "Counting from the valence-band top, the study from r²SCAN's energies, in the same gap, has (+3/0) at 1.23 eV; (0/−1) at 2.11 eV. Not all of that study's levels are settled.", "At a charge of −1, it has 1 Ge at 1.90 Å and 1 Te at 1.94 Å, where O had 1 Ge at 1.89 Å and 1 Te at 1.90 Å, and lies 0.3 Å off the site. At a charge of 0, with one unpaired electron and 76% of the atoms' spin on one N, it has 1 Ge at 1.95 Å and 1 Te at 2.02 Å, where O had 1 Ge at 1.89 Å and 1 Te at 1.90 Å. At a charge of +2, with one unpaired electron and 91% of the atoms' spin on one O and one N, it has 1 O at 1.30 Å and 1 Ge at 1.96 Å, where O had 1 Ge at 1.89 Å and 1 Te at 1.90 Å (of which 1 Te is now 2.13 Å away), and one O atom has moved 2.7 Å off its site. At a charge of +3, it has 1 O at 1.20 Å and 1 Ge at 2.06 Å, where O had 1 Ge at 1.89 Å and 1 Te at 1.90 Å (of which 1 Te is now 2.29 Å away), and lies 0.4 Å off the site, and one O atom has moved 2.8 Å off its site.", "At a charge of +2, HSE06 leaves a force of 1.6 eV/Å, net of any in the perfect cell, on an atom, so that state might gain up to some tenths of an eV by relaxing.", "No charge more positive than +3 was calculated, though it may reach one, so a level may be missing. Only the nearest neighbours are listed, so longer bonds may be left out.", "HSE06 often makes so wide a gap too narrow, by a few tenths of an eV or, in the widest, by over 2 eV, so levels may lie further from one edge or both than is given, and one just inside the true gap may be missed."]}, "run_times": {"this_property": ["Our DFT code, r²SCAN single point (18 atoms, 36 k-points): 9 s on 4 vCPUs (AMD EPYC).", "Our DFT code, HSE06 single point with band energies (18 atoms, 24 k-points, bands at 4 k-points): 73 s on 16 vCPUs (AMD EPYC).", "Our DFT code, r²SCAN single point with band energies (18 atoms, 64 k-points, bands at 4 k-points): 19 s on 4 vCPUs (AMD EPYC).", "Our DFT code, r²SCAN DFPT Γ-point phonons, permittivity and Born charges with their ground state (18 atoms, 36 k-points, further k-points of its own for the field's response): 38 s on 16 vCPUs (AMD EPYC).", "pydefect, finite-size charge corrections, 27 runs: 2 to 3 s each on 4 vCPUs, summing to 65 s.", "Its runs, timed or not, include those on the perfect crystal, and the semilocal search for the defect's structures."]}}